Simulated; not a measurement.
{"material": "amorphous SiO₂/largely crystalline HfO₂ with an oxide layer of 75% Pa and 25% In", "family": "dipole layers between amorphous silica and largely crystalline hafnia", "design": {"dopant": "In", "codopant": "Pa", "share": 75}, "added_cations_1e14_per_cm2": {"In": 1.81, "Pa": 5.44}, "method": "Learned potentials made this structure. NEP89 quenched the two films, and PET-MAD relaxed them, and then, with every mass set to 25 u, melted the middle of the stack at 5000 K, held it at 3200 K for 4.5 ps, cooled it to 1400 K in 9 ps and then to 100 K, and relaxed it. r²SCAN at 500 eV (PAW, Γ point, dipole correction) then relaxed it for up to 12 steps, towards 0.12 eV/Å. Atoms tagged 0 stayed where the potentials put them, and those tagged 2 moved as one body. The undoped stacks' and crystalline oxides' values were calculated beforehand in the DFT code, with the same PAW files. A threshold shift is the vacuum step of a blank, which is the same stack with a layer of HfO₂, less this stack's.", "check_against_measurements": "This method missed its check: for six elements, differences between mean shifts were 0.32 V off, where 0.25 was allowed and predicting no change gives 0.44. That supports a large change's direction, and not its size. The other quantities are unchecked. No measured shift was compared for In. No measured shift was compared for Pa.", "limits": "There is no silicon channel, gate metal or fixed charge, and the layer was put at the interface by hand. The potentials have no explicit long-range electrostatics. PET-MAD's energies favour large dipoles more than r²SCAN's do, so it probably exaggerates differences between layers. The slab's free faces can set its gap. The melt's height is fixed by an assumed volume for each oxide, which the added thickness mostly repeats.", "note": "This is one small glass. Its step scatters from glass to glass by 0.6 to 1.2 V, depending on the layer, so only the mean of many is a prediction. A state's shares are as the DFT code divides it among the atoms, and another division would give other shares.", "zero_of_the_shifts": "The blank only adds HfO₂ to HfO₂, which should shift nothing, yet its vacuum step lies 0.26 ± 0.05 V from that of the stack with no layer, for an unknown cause. So the zero of these shifts is unsure by about that much, and those from the blank were mostly more negative than the measured ones. This layer's mean shift is negative from the blank and positive from the stack with no layer, so the calculation doesn't show which way it moves a threshold.", "threshold_shift_of_all_cells_V": {"mean": -0.176, "standard_error": 0.06, "cells": 127, "mean_from_the_stack_with_no_layer": 0.085}, "r2SCAN": {"vacuum_step_hafnia_less_silica_eV": 0.118, "slab_gap_eV": 2.542, "highest_filled_state_shares": {"Si": 0.0, "O": 0.96, "Hf": 0.04, "In": 0.0, "Pa": 0.0}, "lowest_empty_state_shares": {"Si": 0.0, "O": 0.09, "Hf": 0.0, "In": 0.0, "Pa": 0.9}, "threshold_shift_V": -0.515, "largest_force_left_eV_per_angstrom": 0.096, "dopants": {"In": {"effective_coordination_number": 4.13, "oxygen_bond_angstrom": 2.085, "share_of_its_oxygens_on_Si": 0.56, "share_of_its_oxygens_on_Hf": 0.33}, "Pa": {"effective_coordination_number": 5.04, "oxygen_bond_angstrom": 2.181, "share_of_its_oxygens_on_Si": 0.2, "share_of_its_oxygens_on_Hf": 0.64}}, "Si_O_Si_bridges": 41, "oxygens_on_one_Si": 14, "O_O_bonds": 0}, "structure_from_the_learned_potentials": {"cell_angstrom": [10.5, 10.5, 31.0], "elements": "Si O O Si Si Si Si O O Si Si O Si O O O O O O Si O O Si O O O O Si O Si O Si O O O O O O Si O O O Si O Si O Si Si O Si O Si Si O O Si O O O O O O O Si O Si O O O O O O O O O O Hf O O O O O O Hf Hf O Hf Hf Hf Hf O Hf O O Hf Hf Hf O O O O O O Hf Hf O O O O O O O Hf O O Hf O O O O O Hf O Hf O O O O O O O Hf O Hf O Hf Hf O O O Hf O Hf Hf In Pa O O O Pa O O Pa O O O O Pa In Pa Pa O O O O O O O O O", "tags": "11100111110010101000110110011010100010101011100001110010100110110111010111121121121111111211121121112122112111212211122121112212122112112111221111111111111111111111111111", "positions_angstrom": [[9.064, 10.119, 11.253], [4.367, 9.708, 10.02], [0.201, 5.19, 11.984], [3.596, 3.694, 6.809], [5.059, 10.08, 8.628], [7.038, 2.0, 12.006], [1.792, 5.058, 15.374], [9.868, 10.405, 9.883], [1.616, 2.214, 18.306], [0.568, 3.91, 12.979], [6.963, 6.134, 8.396], [6.933, 4.547, 8.686], [7.257, 7.472, 11.134], [4.485, 0.013, 5.418], [10.022, 9.308, 16.154], [4.47, 0.942, 7.932], [2.226, 0.378, 11.171], [0.477, 1.61, 8.075], [4.698, 9.013, 7.481], [1.615, 8.083, 7.267], [1.044, 2.631, 12.105], [10.213, 6.031, 9.535], [4.222, 6.594, 6.761], [8.845, 4.002, 10.429], [6.531, 2.771, 10.668], [10.227, 4.294, 7.418], [6.672, 10.283, 8.795], [3.272, 9.643, 11.214], [6.492, 5.354, 14.378], [5.058, 1.201, 6.415], [0.795, 8.368, 18.387], [3.952, 9.093, 6.017], [7.896, 8.968, 11.206], [4.401, 7.62, 5.481], [2.312, 8.982, 6.058], [0.42, 6.954, 7.195], [3.222, 4.963, 16.039], [8.428, 6.353, 7.693], [3.047, 3.927, 9.696], [5.656, 6.439, 7.504], [9.66, 7.604, 14.126], [4.059, 3.789, 8.356], [2.437, 1.866, 11.803], [3.32, 2.698, 10.73], [7.571, 3.401, 9.614], [4.502, 2.638, 5.964], [7.608, 0.792, 7.896], [0.862, 3.185, 7.893], [8.03, 2.126, 8.767], [6.582, 3.775, 14.277], [7.895, 0.413, 15.798], [9.536, 5.404, 10.861], [9.959, 5.845, 7.934], [2.048, 3.235, 6.792], [4.083, 9.622, 12.625], [10.395, 0.1, 8.329], [6.843, 7.162, 9.603], [1.39, 3.783, 9.319], [3.802, 5.15, 6.16], [5.912, 7.267, 11.976], [3.194, 1.658, 13.221], [8.996, 0.065, 7.467], [0.11, 1.638, 15.77], [4.733, 1.659, 13.721], [0.916, 9.347, 8.068], [4.166, 4.15, 17.052], [5.086, 3.212, 13.977], [7.994, 7.973, 16.442], [6.688, 1.162, 6.58], [1.284, 6.624, 15.303], [2.917, 7.122, 7.676], [8.789, 5.434, 16.05], [3.642, 7.857, 19.212], [2.039, 3.29, 20.812], [6.046, 6.357, 22.579], [6.86, 0.25, 25.582], [8.044, 2.804, 19.52], [7.254, 3.051, 15.628], [8.79, 6.027, 23.942], [9.279, 6.218, 18.592], [5.408, 9.521, 20.039], [10.054, 3.986, 23.2], [4.77, 3.254, 20.899], [9.332, 3.407, 15.861], [1.825, 7.156, 19.667], [4.929, 7.668, 16.004], [3.257, 1.842, 19.772], [8.055, 6.817, 20.009], [0.399, 2.337, 22.259], [5.388, 5.827, 24.451], [9.148, 7.203, 21.69], [5.657, 2.208, 22.515], [4.612, 1.141, 18.474], [3.701, 9.418, 24.41], [7.245, 10.27, 20.631], [10.479, 5.891, 22.62], [7.727, 7.605, 23.236], [6.009, 9.927, 17.228], [6.128, 6.66, 19.472], [1.461, 5.874, 18.152], [6.773, 4.828, 25.425], [6.395, 3.102, 18.403], [0.493, 7.528, 23.706], [5.62, 9.869, 24.391], [5.024, 7.628, 20.921], [9.3, 10.163, 21.0], [7.534, 2.693, 23.492], [3.487, 8.053, 22.047], [3.079, 9.77, 16.579], [0.903, 8.434, 20.997], [2.112, 2.49, 23.326], [0.627, 5.613, 20.603], [2.865, 0.562, 23.154], [6.186, 7.897, 24.562], [5.784, 1.157, 12.565], [0.566, 10.051, 19.823], [1.335, 0.73, 21.329], [6.506, 0.282, 22.774], [4.746, 4.114, 23.428], [3.215, 7.196, 13.524], [3.634, 6.558, 24.954], [3.249, 4.358, 22.105], [6.949, 8.379, 21.517], [8.272, 9.825, 17.539], [8.669, 9.284, 23.853], [10.013, 0.818, 23.297], [10.082, 0.255, 18.212], [9.025, 2.414, 25.531], [0.67, 4.335, 16.299], [1.961, 5.653, 22.919], [4.581, 1.304, 23.978], [6.031, 1.54, 16.992], [7.455, 3.175, 13.028], [8.302, 0.943, 24.412], [4.525, 2.733, 16.434], [10.334, 9.31, 22.659], [8.427, 4.069, 24.627], [9.932, 2.85, 20.483], [8.088, 8.686, 19.179], [7.07, 1.797, 20.984], [2.584, 7.686, 23.709], [1.579, 9.617, 23.458], [4.312, 9.591, 18.3], [5.476, 4.69, 19.486], [6.626, 6.374, 16.113], [4.407, 8.927, 14.596], [9.335, 3.27, 17.937], [2.47, 8.227, 11.179], [6.655, 8.832, 14.087], [10.103, 6.912, 16.805], [10.02, 9.637, 12.479], [3.337, 5.31, 10.426], [8.516, 9.399, 14.425], [3.979, 0.991, 21.516], [8.285, 0.973, 11.766], [5.387, 5.208, 17.395], [7.501, 4.674, 20.198], [1.117, 7.868, 13.249], [4.015, 6.71, 11.639], [0.729, 3.997, 18.995], [1.227, 0.303, 16.677], [3.939, 5.704, 20.731], [3.643, 3.885, 18.597], [9.868, 3.594, 13.957], [2.47, 10.453, 19.086], [1.715, 9.371, 14.338], [1.823, 4.503, 13.845], [7.57, 0.849, 18.708], [4.992, 0.671, 14.984], [8.467, 6.432, 11.511]]}, "structure_after_r2SCAN": {"cell_angstrom": [10.5, 10.5, 31.0], "elements": "Si O O Si Si Si Si O O Si Si O Si O O O O O O Si O O Si O O O O Si O Si O Si O O O O O O Si O O O Si O Si O Si Si O Si O Si Si O O Si O O O O O O O Si O Si O O O O O O O O O O Hf O O O O O O Hf Hf O Hf Hf Hf Hf O Hf O O Hf Hf Hf O O O O O O Hf Hf O O O O O O O Hf O O Hf O O O O O Hf O Hf O O O O O O O Hf O Hf O Hf Hf O O O Hf O Hf Hf In Pa O O O Pa O O Pa O O O O Pa In Pa Pa O O O O O O O O O", "tags": "11100111110010101000110110011010100010101011100001110010100110110111010111121121121111111211121121112122112111212211122121112212122112112111221111111111111111111111111111", "positions_angstrom": [[9.124, 10.078, 11.274], [4.368, 9.715, 10.025], [0.209, 5.182, 12.001], [3.596, 3.694, 6.809], [5.059, 10.08, 8.628], [7.118, 1.978, 12.004], [1.915, 5.037, 15.417], [9.915, 10.375, 9.895], [1.746, 2.113, 18.351], [0.619, 3.936, 13.018], [6.963, 6.134, 8.396], [6.933, 4.547, 8.686], [7.283, 7.448, 11.136], [4.485, 0.013, 5.418], [10.134, 9.231, 16.268], [4.47, 0.942, 7.932], [2.302, 0.434, 11.232], [0.477, 1.61, 8.075], [4.698, 9.013, 7.481], [1.615, 8.083, 7.267], [1.108, 2.658, 12.156], [10.226, 6.038, 9.538], [4.222, 6.594, 6.761], [8.892, 3.985, 10.399], [6.583, 2.801, 10.709], [10.227, 4.294, 7.418], [6.672, 10.283, 8.795], [3.325, 9.678, 11.273], [6.776, 5.297, 14.415], [5.058, 1.201, 6.415], [0.909, 8.258, 18.47], [3.952, 9.093, 6.017], [7.955, 8.926, 11.21], [4.401, 7.62, 5.481], [2.312, 8.982, 6.058], [0.42, 6.954, 7.195], [3.374, 4.884, 16.012], [8.428, 6.353, 7.693], [3.045, 3.957, 9.688], [5.656, 6.439, 7.504], [9.817, 7.57, 14.211], [4.059, 3.789, 8.356], [2.517, 1.926, 11.842], [3.361, 2.763, 10.747], [7.59, 3.406, 9.614], [4.502, 2.638, 5.964], [7.608, 0.792, 7.896], [0.862, 3.185, 7.893], [8.03, 2.126, 8.767], [6.781, 3.714, 14.321], [8.007, 0.322, 15.843], [9.558, 5.385, 10.859], [9.959, 5.845, 7.934], [2.048, 3.235, 6.792], [4.149, 9.629, 12.672], [10.395, 0.1, 8.329], [6.847, 7.158, 9.608], [1.39, 3.783, 9.319], [3.802, 5.15, 6.16], [5.948, 7.245, 11.995], [3.303, 1.76, 13.246], [8.996, 0.065, 7.467], [0.242, 1.576, 15.862], [4.842, 1.676, 13.741], [0.916, 9.347, 8.068], [4.281, 4.101, 17.08], [5.265, 3.202, 14.048], [8.098, 7.93, 16.433], [6.688, 1.162, 6.58], [1.41, 6.602, 15.417], [2.917, 7.122, 7.676], [8.961, 5.403, 16.21], [3.773, 7.776, 19.265], [2.157, 3.179, 20.846], [6.17, 6.261, 22.623], [6.996, 0.139, 25.638], [8.176, 2.718, 19.606], [7.435, 2.985, 15.675], [8.926, 5.916, 23.998], [9.456, 6.107, 18.704], [5.561, 9.419, 20.083], [10.19, 3.875, 23.257], [4.867, 3.148, 20.943], [9.487, 3.373, 15.963], [1.989, 7.037, 19.771], [5.044, 7.579, 15.963], [3.363, 1.717, 19.85], [8.175, 6.702, 20.077], [0.523, 2.232, 22.326], [5.524, 5.716, 24.508], [9.284, 7.059, 21.743], [5.787, 2.118, 22.581], [4.725, 1.066, 18.547], [3.836, 9.307, 24.466], [7.369, 10.177, 20.718], [10.616, 5.779, 22.693], [7.862, 7.494, 23.292], [6.119, 9.861, 17.286], [6.244, 6.554, 19.531], [1.573, 5.802, 18.226], [6.908, 4.717, 25.482], [6.533, 3.018, 18.461], [0.628, 7.417, 23.762], [5.756, 9.758, 24.448], [5.17, 7.529, 20.987], [9.427, 10.039, 21.066], [7.67, 2.582, 23.549], [3.6, 7.924, 22.082], [3.242, 9.738, 16.602], [1.045, 8.317, 21.068], [2.248, 2.379, 23.383], [0.824, 5.487, 20.677], [3.0, 0.451, 23.211], [6.322, 7.786, 24.618], [5.846, 1.165, 12.555], [0.665, 9.921, 19.908], [1.458, 0.623, 21.371], [6.641, 0.171, 22.831], [4.882, 4.003, 23.485], [3.26, 7.186, 13.524], [3.769, 6.447, 25.01], [3.374, 4.244, 22.163], [7.109, 8.262, 21.554], [8.366, 9.75, 17.62], [8.804, 9.173, 23.91], [10.148, 0.707, 23.353], [10.209, 0.176, 18.299], [9.161, 2.303, 25.588], [0.841, 4.268, 16.362], [2.097, 5.542, 22.976], [4.716, 1.193, 24.035], [6.133, 1.494, 17.075], [7.611, 3.088, 13.06], [8.438, 0.832, 24.469], [4.666, 2.68, 16.484], [10.47, 9.195, 22.742], [8.562, 3.958, 24.683], [10.055, 2.81, 20.558], [8.243, 8.556, 19.207], [7.194, 1.71, 21.053], [2.719, 7.575, 23.766], [1.715, 9.506, 23.514], [4.431, 9.506, 18.367], [5.577, 4.597, 19.533], [6.748, 6.321, 16.154], [4.49, 8.946, 14.678], [9.495, 3.206, 18.037], [2.493, 8.271, 11.233], [6.699, 8.854, 14.161], [10.274, 6.881, 16.947], [10.068, 9.58, 12.518], [3.314, 5.365, 10.387], [8.6, 9.311, 14.507], [4.103, 0.858, 21.564], [8.337, 0.936, 11.741], [5.511, 5.138, 17.438], [7.604, 4.573, 20.27], [1.213, 7.802, 13.308], [4.044, 6.738, 11.615], [0.877, 3.901, 19.058], [1.336, 0.235, 16.797], [4.044, 5.608, 20.777], [3.726, 3.844, 18.616], [9.961, 3.6, 14.042], [2.555, 10.344, 19.088], [1.819, 9.286, 14.421], [1.874, 4.578, 13.85], [7.703, 0.758, 18.795], [5.068, 0.648, 14.981], [8.471, 6.387, 11.51]]}, "run_times": ["melt and quench of 2 cells with the learned potential PET-MAD, 64 runs (170 atoms): 4,447 to 6,312 s each on 4 vCPUs (AMD EPYC).", "r²SCAN relaxation, 128 runs (170 atoms): 335 to 3,341 s each on 16 vCPUs (AMD EPYC, Intel Xeon).", "HSE06 single point, 4 runs (170 atoms): 583 to 734 s each on 16 vCPUs (AMD EPYC)."]}